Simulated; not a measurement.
{"formula": "ZrP2S6", "space_group": "P4_2/m", "property": "point defect", "of": {"defect": "As on S's site", "site": ["S", "4j", 0.1807, 0.8405, 0]}, "method": {"name": "HSE06 supercell at one k-point, with the atoms held where r²SCAN left them after a search in PBEsol, and corrected for its size", "program": "VASP 6.6.1, with our DFT code for the band gap and the permittivities, and pydefect 0.10.1 for the correction", "known_error": "Only two deep acceptors' levels were checked, which were 0.06 and 0.13 eV deeper than measured."}, "notes": ["Only the nearest neighbours are listed, so longer bonds may be left out.", "The remaining notes are on the crystal's structure and ground state.", "The gap in r²SCAN is typically 20 to 30% too narrow, by our tests."], "caution": "Some of these results are doubtful; see the notes after them.", "values": {"host_band_gap_eV": 2.5, "stable_charges": [2, 1, 0, -1], "transition_levels": [{"charges": "+2/+1", "above_valence_band_eV": 0.08, "below_conduction_band_eV": 2.43}, {"charges": "+1/0", "above_valence_band_eV": 1.23, "below_conduction_band_eV": 1.27}, {"charges": "0/-1", "above_valence_band_eV": 1.43, "below_conduction_band_eV": 1.07}]}, "structure": {"cell": {"a": 6.8, "c": 9.548}, "sites": [["Zr", "2e", 0, 0, 0.25], ["P", "4j", 0.0554, 0.3431, 0], ["S", "4j", 0.1807, 0.8405, 0], ["S", "8k", 0.207, 0.3066, 0.1791]], "relaxed_in": "r²SCAN", "starting_structure": "a calculated one from the Materials Project"}, "ground_state": {"method": "r²SCAN", "program": "our DFT code", "energy_above_hull_meV_per_atom": 0, "magnetic_order": "none"}, "notes_on_the_results": {"notes": ["Charges from +3 to −1 were calculated, in a supercell of 54 atoms whose images lie 9.6 Å apart. There, at one mean-value k-point, away from Γ, VASP relaxed 16 defect structures with PBEsol, and then, with r²SCAN, the best at each charge that the defect held. A relaxation stops, often at its first step in the second functional, once it is predicted to gain under 4 meV more in the first or 8 meV in the second, and that gain is counted. One that runs out of steps may have up to 50 meV left. The size correction (after Kumagai and Oba) uses a static permittivity of 7.3 to 11.9 by axis. Of two sites it is on the one that is lowest at a charge of −1, by 0.38 eV in PBEsol. Its other charges were started only there, and on another site its levels may differ.", "VASP then ran HSE06 on five of the defect's structures and on the perfect cell, with the atoms held. Those are the states that were stable in r²SCAN or might become so, and the hybrid hasn't tested any other charge. The valence-band top is the perfect cell's highest level, moved by r²SCAN's step from its k-point to the true top, and the gap of 2.5 eV is HSE06's by our DFT code.", "As the Fermi level rises through the gap, the defect's charge goes from +2 to +1, then 0, then −1. (+2/+1) lies 0.08 eV above the valence-band top and 2.43 eV below the conduction-band bottom. (+1/0) lies 1.23 eV above the valence-band top and 1.27 eV below the conduction-band bottom. (0/−1) lies 1.43 eV above the valence-band top and 1.07 eV below the conduction-band bottom.", "Counting from the valence-band top, the study from r²SCAN's energies, in the same gap, has (+2/+1) at 0.16 eV; (+1/0) at 1.24 eV; (0/−1) at 1.39 eV.", "At a charge of −1, it has 1 P at 2.19 Å, where S had 1 P at 2.03 Å. At a charge of 0, with one unpaired electron and 56% of the atoms' spin on one As, it has 1 P at 2.25 Å, where S had 1 P at 2.03 Å. At a charge of +1, it has 1 P at 2.34 Å and 1 S at 2.34 Å, where S had 1 P at 2.03 Å, and lies 1.1 Å off the site. At a charge of +2, with one unpaired electron and 49% of the atoms' spin on one As, it has 1 S at 2.31 Å and 1 P at 2.44 Å, where S had 1 P at 2.03 Å, and lies 1.2 Å off the site.", "That near the valence-band top, and at so high a charge, (+2/+1) may not lie in the gap at all, given the error of the correction for the cell's size.", "The charge 0 is stable by only 0.10 eV, which is within this method's error, so it may not be stable at all. HSE06 often makes so wide a gap too narrow, by a few tenths of an eV or, in the widest, by over 2 eV, so levels may lie further from one edge or both than is given, and one just inside the true gap may be missed.", "Another form of this crystal is 1 meV per atom lower, so this one may be unstable to a distortion that this supercell can't hold."]}, "run_times": {"this_property": ["Our DFT code, r²SCAN single point (18 atoms, 36 k-points): 9 s on 4 vCPUs (AMD EPYC).", "Our DFT code, HSE06 single point with band energies (18 atoms, 32 k-points, bands at 2 k-points): 99 s on 16 vCPUs (AMD EPYC).", "Our DFT code, r²SCAN single point with band energies (18 atoms, 54 k-points, bands at 4 k-points): 12 s on 4 vCPUs (AMD EPYC).", "Our DFT code, r²SCAN DFPT Γ-point phonons, permittivity and Born charges with their ground state (18 atoms, 36 k-points, further k-points of its own for the field's response): 63 s on 16 vCPUs (AMD EPYC).", "pydefect, finite-size charge corrections, 21 runs: 2 to 3 s each on 4 vCPUs, summing to 57 s.", "Its runs, timed or not, include those on the perfect crystal, and the semilocal search for the defect's structures."]}}